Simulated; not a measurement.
{"subject": "Segregation of S to the coincidence interface of Mo(110) with N-terminated WC-type TaN(0001)", "series": ["Guests at the coincidence interface of Mo(110) with N-terminated WC-type TaN(0001), in which the guest changes", "S at the interfaces of Mo (bcc), in which the other material or the faces that meet changes"], "method": "Plane-wave PAW r²SCAN, at a cutoff of 510 eV, with no spin–orbit coupling, zero-point energy or entropy. The periodic cell has 187 sites and one guest for every 1.05 nm² of the interface, 7.7 Å from its images. Its size is fixed, and its second interface, whose atoms are held, is 12.6 Å away across the Mo. The learned potential PET-MAD proposed forms at the interface from 106 starts. r²SCAN relaxed 9 of those forms, mostly the likeliest to be lowest. The perfect crystal, in a cell of 128 sites, was searched likewise. The starts had the guest both on sites and in holes, and an atom that it replaces goes to the perfect crystal. A guest beside a vacancy wasn't tried, and a large one may lie lower there. Nor was it tried on the sites of the TaN or inside that, where it may lie lower. Relaxations ran to 0.015 eV/Å, looser than the program's default, on 3 k-points with a Gaussian smearing of 0.25 eV. Each energy is a single point on 24 k-points, at a smearing of 0.15 eV, with a search for lower electronic states, extrapolated to no smearing. In those the program solves a few k-points and interpolates to the rest, which isn't its default, and the search's trials take a coarser mesh. The other cells' meshes are about as dense. The other methods are such single points on r²SCAN's lowest structures, scaled to their own volume of Mo: PBEsol (480 eV, lengths × 0.9932) and RPBE (480 eV, lengths × 1.008). Neighbours are an element's atoms up to 1.25 times as far as its nearest. A segregation energy is a form's energy less that of the guest's lowest form in the perfect crystal, so a negative one means that the interface binds it. Whether the guest would dissolve or precipitate isn't tested.", "known_errors": "In our tests on 6 cases at interfaces, twice the area moved the lowest segregation energy by 0.04 eV on average (8% of the mean size, and at most 0.11 eV), and the change in the work of separation by 0.07 eV on average (8% of the mean size, and at most 0.18 eV). Harder searches on other potentials found a form over 0.05 eV lower, in the bulk or at the interface, in none of 20 random cases, and on the faces in 4 of 20. None of those tests had a compound wire or SiO2. ", "lab_check": "Too few measurements could be compared to pass or fail our segregation energies at interfaces. Against the only one, a loosely measured enthalpy at Al's interface with Al₂O₃, r²SCAN bound the guest too weakly, by 57% of the measured size.", "clean_interface": {"method": "r²SCAN", "surface_cells_of_wire_and_partner": [15, 14], "angle_between_their_shortest_lattice_vectors_deg": 0.4, "wire_strain_percent": 0, "partner_principal_strains_percent": [1.4, -0.7], "wire_thickness_A": 12.6, "partner_thickness_A": 10.1, "wire_atoms_in_a_full_layer": 15, "wire_atoms_added_at_the_interface": -1, "wires_outer_layers": [{"atoms": 14, "spacing_from_the_partners_first_layer_A": 1.42}], "pairs_across_the_interface": {"Mo-N": {"shortest_A": 2.14, "within_2.7_A": {"pairs_per_nm2": 39.9, "mean_A": 2.22}}, "Mo-Ta": {"shortest_A": 2.81, "within_3.89_A": {"pairs_per_nm2": 13.3, "mean_A": 2.83}}}, "work_of_separation_J_m2": 5.68, "parted_face": "The faces keep the interface's own arrangement or number of atoms, so they aren't both perfect.", "work_of_adhesion_against_a_perfect_face_J_m2": 5.22, "work_of_parting_one_layer_within_the_wire_J_m2": 5.94, "found_by": "learned potentials' searches over translations and the number of the wire's atoms, with the lowest forms relaxed in r²SCAN. The orientation and termination were chosen, and the interface was kept sharp."}, "in_the_perfect_crystal": [{"form": "in place of Mo", "r²SCAN": {"site_without_the_guest": {"neighbours": "14 Mo at a mean 2.91 Å", "Voronoi_volume_A3": 15.6}, "guest_to_neighbours_A": {"Mo": [2.55, 2.56, 2.58, 2.6, 2.84, 2.85, 2.88, 2.9, 2.96, 3.16, 3.18]}, "guest_Voronoi_volume_A3": 15.5, "largest_move_of_the_host_A": 0.04, "guest_Bader_charge_e": -1.05}}], "at_the_interface": [{"form": "in place of Mo, 1.4 Å from the plane", "such_places_per_nm2": 0.95, "r²SCAN": {"site_without_the_guest": {"Voronoi_volume_A3": 14.0}, "guest_off_that_site_A": 1.16, "guest_to_neighbours_A": {"Mo": [2.35, 2.4, 2.41, 2.41, 2.45], "N": [2.66, 2.84, 3.26]}, "guest_Voronoi_volume_A3": 14.6, "largest_move_of_the_host_A": 0.16, "guest_Bader_charge_e": -0.97, "segregation_energy_eV": -0.93}}, {"form": "in place of Mo, 1.4 Å from the plane", "such_places_per_nm2": 0.95, "r²SCAN": {"site_without_the_guest": {"neighbours": "3 N at a mean 2.21 Å, 9 Mo at a mean 2.94 Å and 1 Ta at a mean 2.81 Å", "Voronoi_volume_A3": 13.9}, "guest_off_that_site_A": 1.05, "guest_to_neighbours_A": {"Mo": [2.35, 2.39, 2.42, 2.45, 2.47], "N": [2.67, 2.84, 3.29]}, "guest_Voronoi_volume_A3": 14.6, "largest_move_of_the_host_A": 0.23, "guest_Bader_charge_e": -0.98, "segregation_energy_eV": -0.89}}, {"form": "in place of Mo, 3.1 Å from the plane", "such_places_per_nm2": 0.95, "r²SCAN": {"site_without_the_guest": {"neighbours": "13 Mo at a mean 2.90 Å", "Voronoi_volume_A3": 15.9}, "guest_off_that_site_A": 0.39, "guest_to_neighbours_A": {"Mo": [2.44, 2.51, 2.52, 2.55, 2.57, 2.66, 2.85]}, "guest_Voronoi_volume_A3": 15.0, "largest_move_of_the_host_A": 0.16, "guest_Bader_charge_e": -1.11, "segregation_energy_eV": -0.85}}, {"form": "in place of Mo, 1.4 Å from the plane", "such_places_per_nm2": 0.95, "r²SCAN": {"site_without_the_guest": {"Voronoi_volume_A3": 13.9}, "guest_off_that_site_A": 1.23, "guest_to_neighbours_A": {"Mo": [2.35, 2.36, 2.4, 2.43, 2.44], "N": [2.65, 2.82, 3.25]}, "guest_Voronoi_volume_A3": 14.7, "largest_move_of_the_host_A": 0.21, "guest_Bader_charge_e": -0.97, "segregation_energy_eV": -0.84}}, {"form": "interstitial, 2.0 Å from the plane", "such_places_per_nm2": 0.95, "r²SCAN": {"nearest_site_of_the_clean_cell_A": 1.78, "guest_to_neighbours_A": {"Mo": [2.22, 2.24, 2.28, 2.32, 2.41, 2.43, 2.71], "N": [2.98, 3.43, 3.5]}, "guest_Voronoi_volume_A3": 11.8, "largest_move_of_the_host_A": 0.45, "guest_Bader_charge_e": -1.28, "segregation_energy_eV": -0.72}}, {"form": "in place of Mo, 1.5 Å from the plane", "such_places_per_nm2": 0.95, "r²SCAN": {"site_without_the_guest": {"Voronoi_volume_A3": 13.8}, "guest_off_that_site_A": 0.98, "guest_to_neighbours_A": {"Mo": [2.35, 2.37, 2.43, 2.5, 2.51, 2.85], "N": [2.67, 2.84, 3.31]}, "guest_Voronoi_volume_A3": 14.5, "largest_move_of_the_host_A": 0.34, "guest_Bader_charge_e": -0.98, "segregation_energy_eV": -0.7}}, {"form": "in place of Mo, 2.5 Å from the plane (the roomiest site)", "such_places_per_nm2": 0.95, "r²SCAN": {"site_without_the_guest": {"neighbours": "13 Mo at a mean 2.92 Å", "Voronoi_volume_A3": 16.3}, "guest_off_that_site_A": 0.95, "guest_to_neighbours_A": {"Mo": [2.34, 2.38, 2.49, 2.53, 2.55, 2.69, 2.77]}, "guest_Voronoi_volume_A3": 15.6, "largest_move_of_the_host_A": 0.13, "guest_Bader_charge_e": -1.1, "segregation_energy_eV": -0.65}}, {"form": "in place of Mo, 1.3 Å from the plane (the tightest site)", "such_places_per_nm2": 0.95, "r²SCAN": {"site_without_the_guest": {"neighbours": "3 N at a mean 2.22 Å, 10 Mo at a mean 2.95 Å and 1 Ta at a mean 2.83 Å", "Voronoi_volume_A3": 13.5}, "guest_off_that_site_A": 1.03, "guest_to_neighbours_A": {"Mo": [2.31, 2.32, 2.37, 2.41, 2.45], "N": [2.65, 2.7, 3.3, 3.3]}, "guest_Voronoi_volume_A3": 14.1, "largest_move_of_the_host_A": 0.15, "guest_Bader_charge_e": -0.95, "segregation_energy_eV": -0.24}}], "lowest_form": {"segregation_energy_eV": {"r²SCAN": -0.93, "PBEsol": -0.43, "RPBE": -0.86}, "agreement": "The methods agree on the sign. In r²SCAN, PBEsol and RPBE the interface binds the guest. They span 0.50 eV, or 54% of the largest."}, "cohesion": {"method": "The cell is parted between its two materials by 13 Å of vacuum, with a dipole correction, and relaxed. The change in the work of separation is the guest's energy on the faces less that in its lowest form at the interface (Rice and Wang's measure), so a positive one strengthens it and a negative one embrittles it. This is ideal brittle parting, with no plasticity, and it matters only as far as the guest gathers there. r²SCAN relaxed 6 forms on the faces, all but one from the potential. Some places that would also draw an added Mo atom out of the perfect crystal aren't counted for an added guest. The two materials stay joined at the cell's second interface.", "lab_check": "This sort missed its lab check, of the sign of a guest's effect on adhesion. With the guest in the lowest form that counted on either face, r²SCAN (in some cases r²SCAN+rVV10) had the right sign in 12 of 13 cases where it lowers a measured adhesion, and in 6 of 11 where it raises one (3 of 11 before we found values on oxides' faces unsound, and stopped counting them). With the guest kept on the wire's face those were 9 of 13 and 9 of 11. Most of the measurements are loose, and a bare face can be far more reactive than a real one.", "doubts": ["Some of these results are doubtful; see the notes after them."], "with_the_guest_on_the_face_of_the_wire": {"form": "added, 0.5 Å beyond the outermost plane of the face of Mo", "r²SCAN": {"guest_to_neighbours_A": {"Mo": [2.43, 2.44, 2.72, 2.74, 2.75]}, "largest_move_of_the_host_A": 0.11, "guest_Bader_charge_e": -1.08, "change_in_work_function_eV": 0.07, "segregation_energy_eV": -5.18}, "change_in_work_of_separation_eV_per_guest": {"r²SCAN": -4.25, "PBEsol": -4.17, "RPBE": -3.81}}, "with_the_guest_on_the_face_of_the_other_material": {"form": "added, on an atom of Ta that has come out through the N layer of the face of TaN", "r²SCAN": {"guest_to_neighbours_A": {"Ta": [2.18]}, "largest_move_of_the_host_A": 0.15, "guest_Bader_charge_e": -0.72, "change_in_work_function_eV": 1.78}}, "notes_on_the_results": {"doubts": ["Relaxed again without the guest, the host of the form on the TaN ends in another form, 0.91 eV below the clean parted cell in r²SCAN. The guest's energies there count from that host. If it takes that form only once the guest has gone, they're too high by as much.", "In r²SCAN, on the faces, the cell without the guest is magnetic, which may be an artefact.", "So its faces are metastable, and the value of a guest that disturbs them is unsure by up to about 1.4 eV."]}}, "structure": {"about": "The lowest form at the interface, relaxed in r²SCAN, in Å, from the guest outwards. The interface is normal to z.", "cell": [[0.0, 7.718, 0.0], [-13.643, 0.0, 0.0], [0.611, 1.803, 22.695]], "atoms": "S 0.00 0.00 0.00; Mo 1.28 1.17 -1.58; Mo -1.55 1.01 -1.53; Mo -0.59 -1.65 -1.65; Mo -1.97 -1.16 0.77; Mo 1.14 -2.04 0.74; N 1.47 -0.31 2.19; N -1.71 0.41 2.22; Mo 2.21 -1.39 -1.57; Mo 3.11 0.15 0.70; N -0.64 -2.36 2.17; N 0.36 2.64 2.14; Mo -2.97 1.63 0.74; Ta 0.05 0.91 3.42; Mo 2.07 2.92 0.70; Mo 0.34 -0.21 -3.83; Mo -0.87 3.77 0.73; Mo -3.30 -1.63 -1.56; Mo 0.36 3.64 -1.63; Ta 1.04 -1.86 3.54; Ta -1.92 -1.25 3.57; N 3.34 1.92 2.12; N 2.37 -3.04 2.12; Mo 3.99 1.18 -1.51; Mo -2.38 -0.25 -3.79; N -3.55 -1.76 2.16; Mo -2.38 3.51 -1.57; Mo -0.56 2.33 -3.84; Mo -4.22 0.95 -1.56; Ta 2.99 0.31 3.54; N -2.58 3.20 2.15; Mo 3.99 -2.59 0.72; Ta -2.90 1.50 3.57; Mo 3.06 -0.18 -3.80; Mo 1.26 -2.77 -3.82; N 4.33 -0.82 2.16; Mo -4.81 -0.62 0.75; Mo -1.48 -2.83 -3.84; Mo 2.17 2.39 -3.82; Ta 1.99 3.08 3.52; N -4.53 0.98 2.18; N 1.35 -0.20 4.96; Mo -3.86 -3.35 0.74; Ta -0.92 3.69 3.54; Mo 3.08 -3.95 -1.53; N -1.58 0.38 4.99; Mo 4.91 -1.44 -1.50; Mo -3.29 2.32 -3.78; N -0.60 -2.39 4.99; N 0.37 2.55 4.95; Mo 4.98 2.46 0.72; Ta 3.97 -2.44 3.55; Mo 5.92 -0.22 0.73; Ta -4.84 -0.71 3.59; Mo 3.97 -2.76 -3.77; Mo -5.78 2.09 0.74; N 2.33 -2.97 4.98; Mo -0.56 -1.47 -6.05; Mo 1.25 1.11 -6.06; Ta -3.86 -3.46 3.58; N 3.31 2.00 4.98; Mo -1.47 1.10 -6.04; Mo -4.21 -2.83 -3.77; Mo -5.12 -0.25 -3.76; Mo -5.08 3.54 -1.53; Mo -6.00 -1.57 -1.51; N -3.53 -1.82 5.03; N -2.56 3.14 5.02; Ta 0.05 0.90 6.39; Mo 2.16 -1.48 -6.04; Ta 4.93 2.54 3.56; Mo 4.88 2.38 -3.75; N 4.28 -0.76 5.00; N 5.28 -3.54 2.16; Ta 1.02 -1.86 6.41; N 6.25 1.46 2.16; N -4.51 0.94 5.04; Ta -1.90 -1.29 6.44; Mo 5.78 -0.20 -3.74; N -6.43 -1.27 2.16; Ta 5.91 -0.20 3.57; N -5.47 3.73 2.17; Mo 6.74 1.04 -1.49; Mo -3.29 -1.51 -5.99; Mo 5.82 3.67 -1.49; Ta 2.97 0.35 6.41; Ta -5.80 2.04 3.59; Ta -2.88 1.47 6.46; Mo 3.97 1.08 -6.00; Mo 0.35 -4.04 -6.06; Mo -4.20 1.04 -5.97; Mo -6.74 -2.92 0.73; Ta 2.00 3.10 6.41; Ta -0.93 3.66 6.42; Mo -6.04 2.33 -3.74; Mo -2.38 -4.07 -6.02; Mo 4.87 -1.51 -5.98; Mo 3.06 -4.06 -6.03; Ta 3.95 -2.40 6.43; N 1.35 -0.21 7.83; N -1.56 0.36 7.85; Ta -4.83 -0.73 6.48; N 6.23 1.47 5.02; Mo 6.70 -2.80 -3.74; N -0.59 -2.41 7.85; N 0.38 2.54 7.84; N -6.45 -1.28 5.03; Ta 6.88 -2.94 3.58; N -5.47 3.69 5.03; Mo 0.37 -0.17 -8.30; N 5.26 4.21 5.01; Ta 4.92 2.57 6.44; Mo -6.03 -1.53 -5.94; Mo -2.40 -0.17 -8.29; Ta -3.85 4.23 6.47; Mo -0.55 2.41 -8.31; N 2.33 -2.97 7.84; Ta 5.90 -0.18 6.46; N 3.29 2.01 7.85; Mo 3.08 -0.25 -8.28; N -3.52 -1.84 7.90; Mo 1.27 -2.76 -8.31; N -2.54 3.12 7.88; Mo -1.46 -2.73 -8.29; Mo -5.11 -4.10 -5.96; Mo 2.19 2.36 -8.30; Ta -5.80 2.03 6.49; N 4.27 -0.74 7.86; N -4.50 0.93 7.92; Mo -6.95 1.05 -5.95; Mo -3.33 2.38 -8.26; Mo 5.79 -4.09 -5.97; Ta 0.08 0.88 9.29; Ta 1.04 -1.88 9.28; Ta -1.85 -1.31 9.32; Mo -4.22 -2.79 -8.18; Mo 4.00 -2.86 -8.27; Mo -5.13 -0.26 -8.15; Ta 2.96 0.35 9.29; Mo 4.90 2.26 -8.23; Ta -2.84 1.46 9.35; Ta 6.87 -2.93 6.47; Ta 1.99 3.09 9.29; Mo 5.78 -0.34 -8.15; Ta -0.88 3.64 9.31; N 6.22 1.49 7.90; N -6.46 -1.27 7.91; N -5.48 3.69 7.93; Ta 3.92 -2.38 9.30; N 5.24 4.24 7.88; Mo -6.04 2.28 -8.16; Ta -4.81 -0.73 9.39; Mo -1.50 1.22 -10.43; Mo -0.55 -1.27 -10.53; N -1.49 0.35 10.59; Mo 1.35 1.18 -10.55; N 1.37 -0.27 10.69; Ta 4.88 2.60 9.31; N -0.53 -2.42 10.60; Mo 2.29 -1.51 -10.55; N 0.41 2.49 10.67; Ta -3.83 4.22 9.37; Mo -3.28 -1.42 -10.39; Ta 5.85 -0.13 9.33; Mo -6.96 -2.90 -8.18; Ta -5.81 2.05 9.41; Mo 0.41 -3.88 -10.55; N -3.41 -1.86 10.60; N -2.45 3.12 10.61; Mo -4.27 1.09 -10.45; Mo 4.11 0.87 -10.53; N 2.31 -2.99 10.70; N 3.25 2.00 10.70; Mo -2.36 -3.93 -10.40; N 4.21 -0.72 10.72; N -4.41 0.91 10.67; Mo 3.23 -4.19 -10.54; Mo 5.06 -1.79 -10.51; Ta 6.84 -2.89 9.37; Mo -5.95 -1.66 -10.37; Mo -5.01 -4.05 -10.38; N 6.10 1.58 10.72; Mo -6.94 0.73 -10.32; N 5.15 4.29 10.71; N -5.53 3.76 10.79; Mo 5.99 -4.45 -10.46; N 7.07 -1.17 10.73"}, "run_times": ["relaxations with the learned potential PET-MAD, which propose the guest's sites, 3 runs (128 to 187 atoms): 98 to 683 s each on 16 vCPUs (AMD EPYC, Intel Xeon).", "r²SCAN relaxation, 16 runs (128 to 188 atoms): 151 to 2,357 s each on 8 vCPUs (AMD EPYC, Intel Xeon).", "r²SCAN single point, with a search for lower electronic states, in the DFT code, 3 runs (128 to 187 atoms): 35 to 198 s each on one H200.", "r²SCAN single point, with a search for lower electronic states, in the DFT code, 9 runs (128 to 188 atoms): 661 to 3,329 s each on 16 vCPUs (AMD EPYC, AMD EPYC 9755, Intel Xeon).", "PBEsol stresses of the perfect crystal, for its lattice, in the DFT code (1 atoms): 5 s on 16 vCPUs (AMD EPYC).", "PBEsol single point, with a search for lower electronic states, in the DFT code, 3 runs (128 to 187 atoms): 269 to 1,143 s each on 16 vCPUs (AMD EPYC, Intel Xeon).", "RPBE stresses of the perfect crystal, for its lattice, in the DFT code (1 atoms): 4 s on 16 vCPUs (AMD EPYC).", "RPBE single point, with a search for lower electronic states, in the DFT code, 3 runs (128 to 187 atoms): 164 to 971 s each on 16 vCPUs (AMD EPYC, Intel Xeon).", "PBEsol single point, with a search for lower electronic states, in the DFT code, 2 runs (187 atoms): 28 to 43 s each on one H200.", "RPBE single point, with a search for lower electronic states, in the DFT code, 2 runs (187 atoms): 34 to 50 s each on one H200.", "r²SCAN relaxation (187 atoms): 22 s on one H200.", "r²SCAN relaxation, 11 runs (187 to 188 atoms): 24 to 41 s each on one H100.", "r²SCAN single point, with a search for lower electronic states, in the DFT code, 4 runs (187 to 188 atoms): 184 to 233 s each on one H100.", "PBEsol single point, with a search for lower electronic states, in the DFT code, 4 runs (187 to 188 atoms): 50 to 73 s each on one H100.", "RPBE single point, with a search for lower electronic states, in the DFT code, 4 runs (187 to 188 atoms): 57 to 69 s each on one H100."]}